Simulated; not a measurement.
{"formula": "SrAu2In6", "space_group": "P4/mmm", "property": "plasma frequency and Fermi velocity", "method": {"name": "r²SCAN", "program": "The DFT code and BoltzTraP2 26.3.1", "known_error": "In our tests on 28 metals, its plasma frequencies missed the measured ones by 13% in the median and were mostly too high, most of all in the magnets Fe and FeSn, at 1.7 and 2.6 times the measured."}, "notes": ["BoltzTraP2 interpolated the bands from 594 irreducible k-points. The sums over the Fermi surface are at 300 K, without spin–orbit coupling. The plasma frequency is Drude's, unscreened. All electrons are taken to have one mean free path λ, which isn't calculated. Correlations that make electrons heavier are left out."], "structure": {"cell": {"a": 4.487, "c": 11.335}, "sites": [["Sr", "1a", 0, 0, 0], ["Au", "2h", 0.5, 0.5, 0.1193], ["In", "1b", 0, 0, 0.5], ["In", "1d", 0.5, 0.5, 0.5], ["In", "4i", 0, 0.5, 0.2763]], "relaxed_in": "r²SCAN", "starting_structure": "a calculated one from the Alexandria database"}, "values": {"plasma_frequency_eV": 6.27, "rms_fermi_velocity_1e5_m_per_s": 9.26, "resistivity_times_mean_free_path_1e-16_ohm_m2": 12.9, "lowest_plasma_frequency_eV": 4.03, "highest_plasma_frequency_eV": 7.13, "resistivity_times_mean_free_path_along_best_axis_1e-16_ohm_m2": 10.3, "resistivity_times_mean_free_path_along_worst_axis_1e-16_ohm_m2": 26.5}, "ground_state": {"method": "r²SCAN", "program": "dft", "energy_above_hull_meV_per_atom": 102, "magnetic_order": "none"}, "notes_on_the_results": {"notes": ["The plasma frequency is 7.13 eV in the ab plane and 4.03 along c, with a root mean square of 6.27. On their own k-mesh, these sums have 0.44 states per eV and atom at the Fermi level.", "The resistivity times λ is 10.3 × 10⁻¹⁶ Ω m² in the ab plane and 26.5 along c, with a harmonic mean of 12.9."]}, "run_times": {"this_property": ["r²SCAN single point with band energies (9 atoms, 196 k-points, bands at 45 k-points): 19 s on 4 vCPUs (AMD EPYC).", "r²SCAN single point with band energies, 6 runs (9 atoms, 196 k-points): from 12 s (bands at 243 k-points) to 20 s (bands at 594 k-points) on 16 vCPUs (AMD EPYC), summing to 92 s.", "BoltzTraP2, band interpolation and Boltzmann transport, 4 runs (9 atoms, 7 bands): from 10 s (45 irreducible k-points) to 24 s (594 irreducible k-points) on 4 vCPUs (AMD EPYC), summing to 65 s.", "Together these used 30 vCPU-minutes."]}}